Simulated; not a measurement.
{"formula": "CaCr2O4", "space_group": "Pnma", "property": "surface energy and band edges", "of": {"face": "(1 0 1)", "termination": "O, with O at 0.35 Å and Cr at 0.65 Å beneath it as cut"}, "method": {"name": "r²SCAN+U (U = 1 eV on Cr) on a slab, with HSE06 for the band edges that are marked so", "program": "dft", "known_error": "Magnets with a gap are untested, and on ten faces of other crystals ionisation energies were on average 0.8 eV too low in r²SCAN and 0.4 eV off in HSE06, and up to 1.7 and 1.1 too low. No slab in those tests had a U."}, "notes": ["The slab was started in the crystal's magnetic order, and no other was tried at the face.", "The band edges are the crystal's own, and leave out the face's states in the gap.", "The moments are sizes, for each element's outermost atoms, however deep those lie. Each is within a sphere whose radius is about 0.4 of its atom's shortest bond, so a change in that bond at the face changes the value by that alone.", "The cut isn't flat, but goes round some atoms.", "The cut breaks 19.3 Cr–O (1.99 to 2.05 Å) and 4.8 Ca–O (2.50 Å) bonds per nm², for the two new faces together.", "With a U, the d or f electrons at a face may have several states, and no other was sought.", "The slab is bare and stoichiometric. A learned potential (PET-OMat) chose its cut and starting positions, from which r²SCAN+U relaxed it, with its middle held. A reconstruction may have been missed.", "The remaining notes are on the crystal's structure and ground state.", "In our tests on oxides, the gap in r²SCAN with a U missed measured ones by 0.5 eV on average, and was about as often too wide as too narrow.", "r²SCAN+U can choose the wrong magnetic order, or give one to a crystal that really has none."], "values": {"surface_energy_J_per_m2": 2.01, "ionisation_energy_eV": 5.9, "electron_affinity_eV": 2.72, "ionisation_energy_hse06_eV": 6.81, "electron_affinity_hse06_eV": 2.14, "gap_at_face_eV": 1.0, "filled_surface_states_above_valence_top_eV": 0.85, "empty_surface_states_below_conduction_bottom_eV": 1.33, "tensile_surface_stress_averaged_over_directions_N_per_m": 0.1, "outer_atoms_move_out_from_slab_middle_A": {"O": -0.22}, "moment_within_spheres_of_topmost_atoms_μB": {"Cr": 2.32}, "their_moment_within_spheres_in_the_crystal_μB": {"Cr": 2.42}}, "structure": {"cell": {"a": 9.091, "b": 2.967, "c": 10.64}, "sites": [["Ca", "4c", 0.2404, 0.25, 0.1594], ["Cr", "4c", 0.0596, 0.25, 0.3871], ["Cr", "4c", 0.0836, 0.25, 0.8991], ["O", "4c", 0.0827, 0.25, 0.573], ["O", "4c", 0.2977, 0.25, 0.839], ["O", "4c", 0.3833, 0.25, 0.525], ["O", "4c", 0.4726, 0.25, 0.2852]], "relaxed_in": "r²SCAN+U (U = 1 eV on Cr)", "starting_structure": "a measured one from the Crystallography Open Database", "slab": {"atoms": 168, "thickness_A": 20.7, "surface_cell": {"a": 5.93, "b": 14.0, "gamma": 90.0}}}, "ground_state": {"method": "r²SCAN+U", "program": "dft", "energy_above_hull_meV_per_atom": 0, "magnetic_order": "antiferromagnetic"}, "run_times": {"this_property": ["The learned potential PET-OMat, first guess at the structure, which DFT may not use (56 atoms): 10 s on 4 vCPUs (Intel Xeon).", "The learned potential PET-OMat, screening and relaxations of candidate slabs, 5 runs: from 12 s (at most 96 atoms) to 7.9 min (at most 200 atoms, 5 faces) on 16 vCPUs, summing to 14 min.", "r²SCAN+U relaxation in a fixed cell, 6 runs (6 k-points, spin-polarised, cell with vacuum): from 39 s (56 atoms, 5 steps) to 5.7 min (168 atoms, 5 steps) on 16 vCPUs (AMD EPYC), summing to 18 min.", "r²SCAN+U single point, 12 runs (spin-polarised): from 16 s (56 atoms, 24 k-points) to 5.0 min (168 atoms, 8 k-points, cell with vacuum) on 16 vCPUs (AMD EPYC), summing to 21 min.", "r²SCAN+U single point with band energies, 5 runs (spin-polarised): from 15 s (56 atoms, 8 k-points, bands at 1 k-point) to 12 min (168 atoms, 8 k-points, bands at 18 k-points, cell with vacuum) on 16 vCPUs (AMD EPYC), summing to 29 min.", "HSE06 single point with band energies (56 atoms, 8 k-points, bands at 3 k-points, spin-polarised): 59 s on 32 vCPUs (AMD EPYC).", "HSE06 single point, 3 runs (spin-polarised, cell with vacuum): from 3.9 min (56 atoms, 6 k-points) to 16 min (112 atoms, 6 k-points) on 16 vCPUs (AMD EPYC), summing to 29 min.", "Together these used 30 vCPU-hours.", "These runs were for 3 cuts of its faces together."]}}